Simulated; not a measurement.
{"formula": "NbVCAs", "space_group": "P6_3mc", "property": "orbital make-up of the electronic states", "method": {"name": "r²SCAN, with Löwdin's projections of the states", "program": "our DFT code", "known_error": "In our tests on 61 crystals, our DFT code and VASP agreed within 0.05 eV on a centre and 1 point on a share nine times in ten, but another choice of orbitals often changes a share by 10 to 60% of itself, and typically moves a centre by 0.1 eV, or by 0.3 for an early metal's d and 0.7 for a metal's p."}, "notes": ["Our DFT code projects the states on free atoms' orbitals, made orthogonal by Löwdin's method, and our own script averages over energy, so counts and shares are approximate.", "A shell's centre is the mean energy of the middle 80% of its filled states, over all its element's atoms, and its marks are the means around their 10% and 90% points. Its count includes its share of the bonds, so a formally empty shell has one too.", "Energies are from the Fermi level, and states are counted down to −17 eV. A shell may have gaps between its marks, so its centre is a mean and needn't be a level. Weight in a distant band can pull a mark far out, and the centre too.", "Densities of states are of both spins, and are converged to about 5%, except beside narrow peaks and in dips. Those at the Fermi level are averaged over about 0.1 eV, so beside a steep edge they take in its tail.", "The rest of the states lies in shells that aren't named, such as most elements' outer s, or in no orbital, as between the atoms. Most metals' empty p shells aren't projected on, so their neighbours' counts and shares take in part of that weight."], "structure": {"cell": {"a": 3.237, "c": 11.537}, "sites": [["Nb", "2b", "1/3", "2/3", 0], ["V", "2b", "1/3", "2/3", 0.3139], ["C", "2a", 0, 0, 0.3977], ["As", "2b", "1/3", "2/3", 0.6646]], "relaxed_in": "r²SCAN", "starting_structure": "a calculated one from the Open Quantum Materials Database"}, "values": {"filled_shells": {"Nb 4d": {"electrons_per_atom": 4.2, "centre_eV": null, "lower_mark_eV": null, "upper_mark_eV": -0.9}, "V 3d": {"electrons_per_atom": 3.9, "centre_eV": -2.9, "lower_mark_eV": -6.8, "upper_mark_eV": -0.6}, "C 2p": {"electrons_per_atom": 3.3, "centre_eV": -4.61, "lower_mark_eV": -6.3, "upper_mark_eV": -2.9}, "As 4s": {"electrons_per_atom": 1.6, "centre_eV": -11.94, "lower_mark_eV": -13.5, "upper_mark_eV": -8.5}, "As 4p": {"electrons_per_atom": 3.6, "centre_eV": -4.1, "lower_mark_eV": -6.6, "upper_mark_eV": -1.5}}, "states_at_the_fermi_level_per_eV_per_atom": 0.45, "mean_states_per_eV_per_atom_in_ranges_from_the_fermi_level": {"−1.5 to 0 eV": 0.39, "−0.3 to 0 eV": 0.4, "0 to 0.3 eV": 0.51, "0 to 1.5 eV": 0.78}, "shares_at_the_fermi_level_percent": {"V 3d": 55, "Nb 4d": 30, "As 4p": 8, "C 2p": 4, "As 4s": 1, "the rest": 2}, "states_at_the_fermi_level_per_eV_per_atom_of_its_element": {"Nb 4d": 0.55, "V 3d": 0.99, "C 2p": 0.071, "As 4s": 0.015, "As 4p": 0.15}}, "ground_state": {"method": "r²SCAN", "program": "our DFT code", "energy_above_hull_meV_per_atom": 44, "magnetic_order": "none"}, "notes_on_the_results": {"notes": ["Part of Nb 4d lies far down, among the s bands, which pull its lower mark down to −9.3 eV, and can pull its centre too, which comes out at −3.80 eV, so neither is given as a value.", "Within 1.5 eV of the Fermi level the density of states, per eV and atom and averaged over about 0.1 eV, is highest (1.53) at +0.90 eV. It stays above half of that from +0.68 to +1.23 eV. Within 1.5 eV of the Fermi level it is lowest (0.20) at −0.80 eV."]}, "run_times": {"this_property": ["Our DFT code, r²SCAN single point with density of states (8 atoms, 507 k-points, 3,174-point k-mesh for the density of states): 58 s on 4 vCPUs (AMD EPYC)."]}}